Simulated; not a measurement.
{"formula": "Gd2ReO5", "space_group": "P4/n", "property": "a calculation that gave no result", "of": {"calculation": "magnetocrystalline anisotropy", "settings": {"functional": "r2SCAN", "self-consistent": true}}, "method": {"name": "magnetocrystalline anisotropy, for the crystal as relaxed in r²SCAN", "program": "dft"}, "notes": ["The remaining notes are on the crystal's structure and ground state.", "The gap in r²SCAN is typically 20 to 30% too narrow, by our tests.", "With spin–orbit coupling a gap in r²SCAN is usually too narrow, so it needn't be nearer the real one than the gap without.", "r²SCAN can choose the wrong magnetic order, or give one to a crystal that really has none."], "caution": "The crystal's structure or ground state is in some doubt; see the notes after the results.", "structure": {"origin_choice": 2, "cell": {"a": 8.577, "c": 5.712}, "sites": [["Gd", "8g", 0.0998, 0.6085, 0.2495], ["Re", "2c", 0.25, 0.25, 0.1511], ["Re", "2c", 0.25, 0.25, 0.5413], ["O", "2a", 0.25, 0.75, 0], ["O", "2b", 0.25, 0.75, 0.5], ["O", "8g", 0.0497, 0.1592, 0.6027], ["O", "8g", 0.0497, 0.3428, 0.0984]], "relaxed_in": "r²SCAN", "starting_structure": "a measured one from the Crystallography Open Database"}, "ground_state": {"method": "r²SCAN", "program": "dft", "energy_above_hull_meV_per_atom": 0, "magnetic_order": "antiferromagnetic"}, "notes_on_the_results": {"notes": ["The anisotropy is not settled, since the spins' response to spin–orbit coupling comes out unstable. An unstable response may be the method's fault, or the calculated collinear order may be no minimum.", "The remaining notes are on the crystal's structure and ground state.", "The ground state's band edges weren't searched for again with spin–orbit coupling, so its gap with that may be too wide."]}, "run_times": {"this_calculation": ["r²SCAN single point with force-theorem magnetic anisotropy, stopped by an error, 3 runs (32 atoms, 36 k-points, spin-polarised): 2.7 to 5.4 min each on 16 vCPUs (AMD EPYC), summing to 11 min."]}}